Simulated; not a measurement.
{"formula": "Li2TaNbIr2Al2", "space_group": "P-4m2", "property": "Bader charges", "method": {"name": "r²SCAN, with Bader's analysis of the density", "program": "our DFT code", "known_error": "In our tests on over 100 crystals, our DFT code's and VASP's mean charges of an element differed by 0.01 e in the median, and by about 0.3 e at most, in perchlorates, where our DFT code's match a calculation with all the electrons."}, "notes": ["Sites are numbered by element in the order of the structure's list, and are given only where an element's atoms differ by 0.05 e or more.", "A Bader charge is not an oxidation state: in a salt it's usually smaller, and in an alloy it also counts how the atoms share the space.", "Our own script averages the atoms' charges, and gives any maximum of the density on a bond between two like atoms of a non-metal or metalloid to those atoms.", "The values leave out spin–orbit coupling.", "The remaining notes are on the crystal's structure and ground state.", "In an intermetallic compound, boride, carbide or silicide of a transition metal, the gap in r²SCAN can be too wide as well as too narrow."], "values": {"mean_charges_e": {"Li": 0.83, "Ta": 1.21, "Nb": 1.14, "Ir": -3.67, "Al": 1.67}, "charges_of_unlike_sites_e": {"Al1": 1.71, "Al2": 1.63}, "mean_basin_volumes_Å3": {"Li": 3.0, "Ta": 15.2, "Nb": 14.8, "Ir": 32.0, "Al": 7.7}}, "structure": {"cell": {"a": 4.337, "c": 6.134}, "sites": [["Li", "2g", 0, 0.5, 0.2508], ["Ta", "1a", 0, 0, 0], ["Nb", "1c", 0.5, 0.5, 0.5], ["Ir", "2g", 0, 0.5, 0.7514], ["Al", "1b", 0.5, 0.5, 0], ["Al", "1d", 0, 0, 0.5]], "relaxed_in": "r²SCAN", "starting_structure": "a calculated one from the Open Quantum Materials Database"}, "ground_state": {"method": "r²SCAN", "program": "our DFT code", "energy_above_hull_meV_per_atom": 0, "magnetic_order": "none"}, "run_times": {"this_property": ["Our DFT code, r²SCAN single point with Bader charges (8 atoms, 360 k-points): 29 s on 4 vCPUs (Intel Xeon)."]}}